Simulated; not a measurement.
{"formula": "LaPt2B", "space_group": "P6_222", "property": "vacancy", "of": {"defect": "B vacancy", "charge": 0}, "method": {"name": "r²SCAN supercell, relaxed in a fixed cell", "program": "dft", "known_error": "In 25 pure metals the vacancy's energy was 0.3 eV from the measured one on average and up to 1.1 eV off; no alloy or metallic compound was checked, and of magnetic compounds only two oxides, whose O vacancies were 0.3 and 0.9 eV too high."}, "notes": ["It is in a supercell of 48 atoms that repeats every 9.7 Å.", "In the compound the chemical potential of B is at most its element's, and wherever it is lower, the vacancy costs less by as much.", "The values leave out spin–orbit coupling."], "structure": {"cell": {"a": 5.553, "c": 7.978}, "sites": [["La", "3c", 0.5, 0, 0], ["Pt", "6i", 0.1544, 0.3088, 0], ["B", "3d", 0.5, 0, 0.5]], "relaxed_in": "r²SCAN", "starting_structure": "a measured one from the Crystallography Open Database"}, "values": {"formation_energy_with_its_atom_put_in_its_element_eV": 1.32, "the_same_with_no_atom_moved_eV": 1.51, "element_as": "α-rhombohedral B (space group R-3m)", "change_of_net_moment_muB": 0.0}, "ground_state": {"method": "r²SCAN", "program": "dft", "energy_above_hull_meV_per_atom": 0, "magnetic_order": "none"}, "notes_on_the_results": {"notes": ["Relaxing moves the nearest atoms: 4 Pt by 0.04 Å outwards on average.", "A learned potential (PET-OMat) gave DFT its first guess, and found no other low minimum by pushing the atoms around this vacancy."]}, "run_times": {"this_property": ["The learned potential PET-OMat, relaxations of a supercell with a vacancy (47 atoms, 1 defect position): 28 s on 16 vCPUs (AMD EPYC).", "r²SCAN relaxation in a fixed cell, 2 runs (3×3×3 k-mesh, 4 steps): 43 s (48 atoms) and 50 s (47 atoms) on 16 vCPUs (AMD EPYC).", "r²SCAN single point, 4 runs (47 atoms): from 27 s (3×3×3 k-mesh) to 92 s (189 k-points) on 16 vCPUs (AMD EPYC), summing to 4.0 min.", "r²SCAN single point, 2 runs (12 atoms): 17 s (108 k-points) and 69 s (756 k-points) on 4 vCPUs (AMD EPYC).", "Together these used 1.7 vCPU-hours.", "Its runs, timed or not, include those on the perfect crystal, but not any shared ones behind its element's energy."]}}